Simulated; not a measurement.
{"formula": "NaCaMoF6", "space_group": "P-31c", "property": "electric field gradients and quadrupole couplings", "method": {"name": "r²SCAN+U (U = 2.7 eV on Mo)", "program": "dft", "known_error": "In our tests on 74 crystals, none a known magnet or with a U, 83 quadrupole couplings lay typically 10% from the measured ones, but small ones can be far off, and in four salts with nearly degenerate d orbitals Fe's Mössbauer splittings were mostly 1.6 to 3 times too large."}, "notes": ["The gradients are for atoms at rest. Vzz is the tensor's principal value of largest size. A coupling is the size of eQVzz/h, for the isotope's tabulated quadrupole moment Q (Stone, IAEA, INDC(NDS)-0833, 2021).", "The gradients are those of the magnetic state, whose order, uneven filling of the orbitals or slight distortion can give a site a gradient or an asymmetry that the structure's symmetry forbids. Where it makes a site's atoms differ, the largest is given. An NQR line leaves out the hyperfine field of that order, which would split it.", "The remaining notes are on the crystal's structure and ground state.", "The gap in r²SCAN+U may be too narrow, but a U on Mo or W can also open a gap in a crystal that is really a metal.", "r²SCAN+U can choose the wrong magnetic order, or give one to a crystal that really has none."], "caution": "The crystal's structure or ground state is in some doubt; see the notes after the results.", "structure": {"cell": {"a": 5.796, "c": 8.968}, "sites": [["Na", "2b", 0, 0, 0], ["Ca", "2c", "1/3", "2/3", 0.25], ["Mo", "2d", "2/3", "1/3", 0.25], ["F", "12i", 0.0248, 0.361, 0.632]], "relaxed_in": "r²SCAN+U (U = 2.7 eV on Mo)", "starting_structure": "a calculated one from the Alexandria database"}, "values": {"sites": {"Na": {"Vzz_1e21_V_per_m2": 0.53, "asymmetry": 0.0, "Vzz_axis": "along c", "isotope": "23Na", "quadrupole_coupling_size_MHz": 1.34, "highest_NQR_line_MHz": 0.668}, "Ca": {"Vzz_1e21_V_per_m2": 3.27, "asymmetry": 0.0, "isotope": "43Ca", "quadrupole_coupling_size_MHz": 3.23, "highest_NQR_line_MHz": 0.692}, "Mo": {"Vzz_1e21_V_per_m2": 2.76, "asymmetry": 0.0, "isotope": "95Mo", "quadrupole_coupling_size_MHz": 1.47, "highest_NQR_line_MHz": 0.441}, "F": {"Vzz_1e21_V_per_m2": 7.13, "asymmetry": 0.43}}}, "ground_state": {"method": "r²SCAN+U", "program": "dft", "energy_above_hull_meV_per_atom": 49, "magnetic_order": "antiferromagnetic", "kind_of_order_is_decided_in_this_method": false}, "notes_on_the_results": {"notes": ["The remaining notes are on the crystal's structure and ground state.", "The magnetic order is undecided, since the lowest states are too close to rank with confidence.", "The gap depends on the order: in r²SCAN+U and on the same k-points, another state, with a net moment of 3.0 μB per formula unit, has a gap that is 0.07 eV narrower."]}, "run_times": {"this_property": ["r²SCAN+U single point with electric field gradients (18 atoms, 245 k-points, spin-polarised): 45 s on 16 vCPUs (Intel Xeon)."]}}